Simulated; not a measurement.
{"formula": "WCrRh6", "space_group": "P4/mmm", "property": "orbital make-up of the electronic states", "method": {"name": "r²SCAN, with Löwdin's projections of the states", "program": "our DFT code", "known_error": "In our tests on 61 crystals, our DFT code and VASP agreed within 0.05 eV on a centre and 1 point on a share nine times in ten, but another choice of orbitals often changes a share by 10 to 60% of itself, and typically moves a centre by 0.1 eV, or by 0.3 for an early metal's d and 0.7 for a metal's p."}, "notes": ["Our DFT code projects the states on free atoms' orbitals, made orthogonal by Löwdin's method, and our own script averages over energy, so counts and shares are approximate.", "A shell's centre is the mean energy of the middle 80% of its filled states, over all its element's atoms, and its marks are the means around their 10% and 90% points. Its count includes its share of the bonds, so a formally empty shell has one too.", "Energies are from the Fermi level, and states are counted down to −12 eV, or −17 for W 5d and Cr 3d. A shell may have gaps between its marks, so its centre is a mean and needn't be a level. Weight in a distant band can pull a mark far out, and the centre too.", "Densities of states are of both spins, and are converged to about 5%, except beside narrow peaks and in dips. Those at the Fermi level are averaged over about 0.1 eV, so beside a steep edge they take in its tail.", "The rest of the states lies in shells that aren't named, such as most elements' outer s, or in no orbital, as between the atoms. Most metals' empty p shells aren't projected on, so their neighbours' counts and shares take in part of that weight.", "These states are calculated without spin–orbit coupling, which would split W 5d.", "The remaining notes are on the crystal's structure and ground state.", "r²SCAN puts the magnetic metals Cr, Fe and Co too low in energy beside many of their compounds, so one that has been made can seem unstable, most of all where that element is among its competing phases.", "A non-collinear magnetic order, of which none was calculated, may be lower.", "r²SCAN can give a metal moments that are too large, or that the real one lacks, and can choose the wrong order."], "values": {"filled_shells": {"W 5d": {"electrons_per_atom": 4.7, "centre_eV": -3.52, "lower_mark_eV": -5.7, "upper_mark_eV": -0.8}, "Cr 3d": {"electrons_per_atom": 4.9, "centre_eV": -2.14, "lower_mark_eV": -4.8, "upper_mark_eV": -0.4}, "Rh 4d": {"electrons_per_atom": 8.2, "centre_eV": -3.15, "lower_mark_eV": -5.4, "upper_mark_eV": -0.9}}, "states_at_the_fermi_level_per_eV_per_atom": 0.8, "mean_states_per_eV_per_atom_in_ranges_from_the_fermi_level": {"−1.5 to 0 eV": 1.11, "−0.3 to 0 eV": 0.78, "0 to 0.3 eV": 0.86, "0 to 1.5 eV": 0.77}, "shares_at_the_fermi_level_percent": {"Rh 4d": 63, "Cr 3d": 20, "W 5d": 8, "the rest": 9}, "states_at_the_fermi_level_per_eV_per_atom_of_its_element": {"W 5d": 0.5, "Cr 3d": 1.27, "Rh 4d": 0.68}}, "structure": {"cell": {"a": 5.39, "c": 3.813}, "sites": [["W", "1a", 0, 0, 0], ["Cr", "1c", 0.5, 0.5, 0], ["Rh", "2f", 0, 0.5, 0], ["Rh", "4k", 0.2487, 0.2487, 0.5]], "relaxed_in": "r²SCAN", "starting_structure": "a calculated one from the Alexandria database"}, "ground_state": {"method": "r²SCAN", "program": "our DFT code", "energy_above_hull_meV_per_atom": 8, "magnetic_order": "ferromagnetic"}, "notes_on_the_results": {"notes": ["Within 1.5 eV of the Fermi level the density of states, per eV and atom and averaged over about 0.1 eV, is highest (1.58) at the lower end of that range. Within 1.5 eV of the Fermi level it is lowest (0.51) at +1.05 eV."]}, "run_times": {"this_property": ["Our DFT code, r²SCAN single point with density of states (8 atoms, 441 k-points, 2,448-point k-mesh for the density of states, spin-polarised): 55 s on 16 vCPUs (Intel Xeon)."]}}